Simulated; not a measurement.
{"series": "on several surfaces: TiF₄ binds at X–H and loses F as HF", "what_changes": "the surface", "about": "These values are gathered from the members' own records, and the series may have further members that aren't given here. A pair of members is compared in the methods that have both. The methods disagree on it if two put it in opposite orders, each by more than any stated margin, and it's otherwise too close to tell if one is within that margin. Signs are counted likewise. A percentage is null where the mean size is within the margin. Agreement between methods doesn't show that they're right.", "quantities": [{"quantity": "the largest rise on the whole way from the reactants to the products, any desorption included, in eV", "methods_and_checks": ["Plane-wave PAW DFT on slabs in the DFT code, with no zero-point terms. A learned potential proposed the structures, r²SCAN+rVV10 converged them, and any other method is a single point on those. This sort of step missed our check against measurements. Against 4 measured apparent activation energies, of silanes with silica's OH and of water with Al–CH₃, with zero-point terms added, r²SCAN+rVV10 was off by 0.27 eV on average (31% of their mean size), and too low in 2. On the same structures the error was 0.26 eV (30%) in HSE06-D3(BJ), 0.28 eV (33%) in rev-vdW-DF2, 0.48 eV (56%) in RPBE. Of 5 differences over 0.3 eV between those cases, r²SCAN+rVV10 had the right sign in 3, and was off by 0.45 eV (55%) on average. One reference was measured in supercritical CO₂, and one is our slope through two measured rates. No barrier of a metal precursor, or on a nitride, was checked. As a rough test of energies, one molecule's ligand exchanges in r²SCAN+rVV10 released this share of a whole cycle's measured heat, which includes the film's condensation: 72% for Al₂O₃. RPBE has no dispersion term, so can put a state that dispersion binds, as it does a large adsorbed molecule, far too high. The methods' agreement is therefore also counted without it."], "members": [{"member": "TiN(111), with a full layer of NH in the places of the next N", "note": "Its own record lists a doubt. Its path starts with one bond already parted, for which no saddle was located.", "r²SCAN+rVV10": 0.96, "rev-vdW-DF2": 0.77, "RPBE": 0.58}, {"member": "hydroxylated anatase TiO₂(001), with 4.7 terminal OH per nm²", "note": "Its own record lists a doubt.", "r²SCAN+rVV10": 0.87, "HSE06-D3(BJ)": 0.65, "rev-vdW-DF2": 0.67, "RPBE": 0.38, "ωB97M-V": 0.77}], "agreement": {"margin": 0.03, "all methods but RPBE": {"on_each_member's_sign": {"agree": 2, "disagree": 0}, "on_each_pair's_order": {"agree": 1, "disagree": 0}}, "all methods": {"on_each_member's_sign": {"agree": 2, "disagree": 0}, "on_each_pair's_order": {"agree": 1, "disagree": 0}}, "rev-vdW-DF2 against r²SCAN+rVV10": {"on_each_member's_sign": {"agree": 2, "disagree": 0}, "on_each_pair's_order": {"agree": 1, "disagree": 0}, "mean_difference": -0.195, "mean_absolute_difference_as_percent_of_the_mean_size": 21.3, "mean_absolute_difference_in_changes_between_members_as_percent_of_their_mean_size": 11.1}, "RPBE against r²SCAN+rVV10": {"on_each_member's_sign": {"agree": 2, "disagree": 0}, "on_each_pair's_order": {"agree": 1, "disagree": 0}, "mean_difference": -0.435, "mean_absolute_difference_as_percent_of_the_mean_size": 47.5, "mean_absolute_difference_in_changes_between_members_as_percent_of_their_mean_size": 122.2}}}, {"quantity": "the reaction energy, in eV", "methods_and_checks": ["Plane-wave PAW DFT on slabs in the DFT code, with no zero-point terms. A learned potential proposed the structures, r²SCAN+rVV10 converged them, and any other method is a single point on those. This sort of step missed our check against measurements. Against 4 measured apparent activation energies, of silanes with silica's OH and of water with Al–CH₃, with zero-point terms added, r²SCAN+rVV10 was off by 0.27 eV on average (31% of their mean size), and too low in 2. On the same structures the error was 0.26 eV (30%) in HSE06-D3(BJ), 0.28 eV (33%) in rev-vdW-DF2, 0.48 eV (56%) in RPBE. Of 5 differences over 0.3 eV between those cases, r²SCAN+rVV10 had the right sign in 3, and was off by 0.45 eV (55%) on average. One reference was measured in supercritical CO₂, and one is our slope through two measured rates. No barrier of a metal precursor, or on a nitride, was checked. As a rough test of energies, one molecule's ligand exchanges in r²SCAN+rVV10 released this share of a whole cycle's measured heat, which includes the film's condensation: 72% for Al₂O₃. RPBE has no dispersion term, so can put a state that dispersion binds, as it does a large adsorbed molecule, far too high. The methods' agreement is therefore also counted without it."], "members": [{"member": "TiN(111), with a full layer of NH in the places of the next N", "note": "Its own record lists a doubt.", "r²SCAN+rVV10": -0.35, "rev-vdW-DF2": -0.23, "RPBE": 0.34}, {"member": "hydroxylated anatase TiO₂(001), with 4.7 terminal OH per nm²", "note": "Its own record lists a doubt.", "r²SCAN+rVV10": -0.34, "HSE06-D3(BJ)": -0.46, "rev-vdW-DF2": -0.15, "RPBE": 0.35, "ωB97M-V": -0.33}], "agreement": {"margin": 0.03, "all methods but RPBE": {"on_each_member's_sign": {"agree": 2, "disagree": 0}, "on_each_pair's_order": {"agree": 0, "disagree": 0, "too_close_to_tell": 1}}, "all methods": {"on_each_member's_sign": {"agree": 0, "disagree": 2}, "on_each_pair's_order": {"agree": 0, "disagree": 0, "too_close_to_tell": 1}}, "rev-vdW-DF2 against r²SCAN+rVV10": {"on_each_member's_sign": {"agree": 2, "disagree": 0}, "on_each_pair's_order": {"agree": 0, "disagree": 0, "too_close_to_tell": 1}, "mean_difference": 0.155, "mean_absolute_difference_as_percent_of_the_mean_size": 44.9, "mean_absolute_difference_in_changes_between_members_as_percent_of_their_mean_size": null}, "RPBE against r²SCAN+rVV10": {"on_each_member's_sign": {"agree": 0, "disagree": 2}, "on_each_pair's_order": {"agree": 0, "disagree": 0, "too_close_to_tell": 1}, "mean_difference": 0.69, "mean_absolute_difference_as_percent_of_the_mean_size": 200.0, "mean_absolute_difference_in_changes_between_members_as_percent_of_their_mean_size": null}}}]}